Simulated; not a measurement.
{"formula": "Ba2MnZrSe5", "space_group": "Cmc2_1", "property": "relaxed structure and formation energy", "method": {"name": "r²SCAN+rVV10", "program": "dft", "known_error": "On compounds with a large volume per atom in our tests, it missed measured formation enthalpies by 0.06 eV per atom and volumes by 1.7% on average. Its competing phases and elements may have used one too. Put on one zero, their energies agreed within 0.13 meV per atom in nine of ten, but about one magnetic run in fifty ended in another state."}, "notes": ["A learned potential took the relaxation's first steps, and DFT finished it. No distortion of lower symmetry was looked for, except any that an order of spins or orbitals brings, so the crystal may be unstable against one.", "The hull is built from a list of measured and predicted phases of these elements, in the same method. Most of those were relaxed by a learned potential and then loosely by DFT, which in a few left the potential's cell as it was.", "In our tests the cohesive energies of 22 transition metals missed by 0.4 eV per atom on average, and a compound carries its elements' errors in proportion.", "A label such as Ba1 counts that element's sites, in the structure's order.", "The formation energy is relative to bcc Ba, antiferromagnetic δ-Mn (lower in r²SCAN+rVV10 than its usual form), ω-Zr (lower in r²SCAN+rVV10 than its usual form) and trigonal Se.", "Our list of phases has no other structure of this formula, so none was compared.", "Its gap is called direct or indirect in the zone of the magnetic cell, which is twice as large as the crystal's primitive cell and folds its bands.", "Without a U, the gap in r²SCAN+rVV10 of a compound with moments on an open d shell can be several times too narrow.", "r²SCAN+rVV10 can choose the wrong magnetic order, or give one to a crystal that really has none."], "structure": {"cell": {"a": 4.17, "b": 18.48, "c": 13.121}, "sites": [["Ba", "4a", 0, 0.1116, 0], ["Ba", "4a", 0, 0.127, 0.374], ["Mn", "4a", 0, 0.4389, 0.2429], ["Zr", "4a", 0, 0.2073, 0.6682], ["Se", "4a", 0, 0.0603, 0.6372], ["Se", "4a", 0, 0.2873, 0.0334], ["Se", "4a", 0, 0.3059, 0.3102], ["Se", "4a", 0, 0.3483, 0.6835], ["Se", "4a", 0, 0.5007, 0.4077]], "relaxed_in": "r²SCAN+rVV10", "before_relaxation": {"source": "a calculated one from the Alexandria database", "space_group": "Cmc2_1", "cell": {"a": 4.213, "b": 18.881, "c": 13.212}, "sites": [["Ba", "4a", 0, 0.1141, 0], ["Ba", "4a", 0, 0.1245, 0.3731], ["Mn", "4a", 0, 0.4317, 0.2444], ["Zr", "4a", 0, 0.2064, 0.6675], ["Se", "4a", 0, 0.0622, 0.6388], ["Se", "4a", 0, 0.2885, 0.0329], ["Se", "4a", 0, 0.304, 0.3112], ["Se", "4a", 0, 0.3462, 0.683], ["Se", "4a", 0, 0.4975, 0.4041]]}}, "values": {"formation_energy_eV_per_atom": -1.814, "energy_above_hull_meV_per_atom": 27, "cohesive_energy_eV_per_atom": 4.86, "band_gap_eV": 0.79, "gap_is_direct": false, "least_direct_gap_eV": 0.86, "density_g_per_cm3": 5.36, "volume_Å3_per_atom": 28.08, "magnetic_order": "antiferromagnetic", "kind_of_order_is_decided_in_this_method": true, "net_moment_μB_per_formula_unit": 0.0, "dimensions_of_bonding": 3, "is_polar": true, "nearest_neighbours_Å": {"Mn–Se": 2.45, "Zr–Se": 2.61, "Ba–Se": 3.16}, "neighbours": {"Ba1": "8 Se at 3.18 to 3.65 Å", "Ba2": "8 Se at 3.16 to 3.67 Å", "Mn": "4 Se (1 at 2.45, 2 at 2.50 and 1 at 2.61 Å) [MnSe₄, with angles of 98, 101, 113 and 119°]", "Zr": "6 Se at 2.61 to 2.81 Å [ZrSe₆ octahedron, angles 82 to 99°]", "Se1": "2 Mn at 2.50 Å, 1 Zr at 2.75 Å and 2 Ba at 3.65 and 3.67 Å", "Se2": "2 Zr at 2.74 Å (99° apart) and 3 Ba (1 at 3.28 and 2 at 3.35 Å)", "Se3": "1 Mn at 2.61 Å, 2 Zr at 2.81 Å and 3 Ba (1 at 3.41 and 2 at 3.59 Å)", "Se4": "1 Zr at 2.61 Å and 4 Ba (2 at 3.27 and 2 at 3.29 Å)", "Se5": "1 Mn at 2.45 Å and 4 Ba (2 at 3.16 and 2 at 3.18 Å)"}, "shortest_distances_of_other_pairs_Å": {"Mn–Zr": 3.55}, "lowest_mixture_of_other_formulas": [{"formula": "BaZrSe3", "space_group": "Pnma", "share_of_atoms": 0.556, "formation_energy_eV_per_atom": -1.963, "structure_is_from": "the Materials Project"}, {"formula": "Ba2MnSe3", "space_group": "Pnma", "share_of_atoms": 0.333, "formation_energy_eV_per_atom": -1.942, "structure_is_from": "the Materials Project"}, {"formula": "MnSe", "space_group": "P6_3/mmc", "share_of_atoms": 0.111, "formation_energy_eV_per_atom": -0.93, "structure_is_from": "the Materials Project"}], "energy_above_that_mixture_meV_per_atom": 27}, "notes_on_the_results": {"notes": ["Through its 8 Se, Ba1 shares faces with 3 Ba, edges with 3 Ba, 2 Mn and 3 Zr, and corners with 4 Ba, 2 Mn and 3 Zr. Through its 8 Se, Ba2 shares faces with 3 Ba and 1 Zr, edges with 3 Ba and 2 Zr, and corners with 4 Ba, 5 Mn and 2 Zr. Through its 4 Se, Mn shares edges with 2 Ba and 2 Zr, and corners with 7 Ba and 2 Mn (Mn–Se–Mn 113°). Through its 6 Se, Zr shares a face with 1 Ba, edges with 5 Ba, 2 Mn and 2 Zr, and corners with 5 Ba."]}, "run_times": {"relaxation_and_ground_state": ["The learned potential PET-OMat, first guess at the structure, which DFT may not use (18 atoms): 7 s on 4 vCPUs (Intel Xeon).", "r²SCAN+rVV10 single point, 2 runs (18 atoms, spin-polarised): 53 s (20 k-points) and 55 s (24 k-points, light settings) on 4 vCPUs (AMD EPYC).", "r²SCAN+rVV10 single point, 12 runs (spin-polarised): from 15 s (18 atoms, 24 k-points, light settings) to 71 s (36 atoms, 40 k-points) on 16 vCPUs (AMD EPYC), summing to 7.1 min.", "r²SCAN+rVV10 relaxation, 2 runs (spin-polarised): 70 s (18 atoms, 81 k-points, 7 steps) and 72 s (36 atoms, 24 k-points, 5 steps) on 16 vCPUs (AMD EPYC).", "r²SCAN+rVV10 single point with band energies, 2 runs (36 atoms, 40 k-points, spin-polarised): 2.3 min (bands at 35 k-points) and 4.2 min (bands at 78 k-points) on 16 vCPUs (AMD EPYC).", "Together these used 4.4 vCPU-hours."]}}